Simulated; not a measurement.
{"material": "Be on diamond(111)", "family": "contacts to diamond", "design": {"semiconductor": "diamond", "face": "(111)", "contact": "Be", "termination": null}, "name": "Be on diamond(111)", "semiconductor": "diamond", "semiconductor_face": "(111)", "contact": "Be", "contact_structure": "hcp", "contact_space_group": "P6_3/mmc", "spin": "none, so any magnetic order is left out", "terminating_element": null, "segregated_element": null, "method": "Periodic cells of alternating semiconductor and contact, each with two interfaces and its own orientation of the contact, which takes the strain. The learned potential PET-MAD chose each cell's endings and arrangement. Our DFT code then relaxed all but the semiconductor's middle in r²SCAN (PAW, 480 eV). A barrier joins r²SCAN's Fermi level to the bulk's HSE06 band edges through the electrostatic potential in that middle, with spin–orbit coupling in the valence edge. It and the interface energy are means of the cell's two interfaces. The interface energy is against the bulk semiconductor and the strained contact, whose strain energy is the learned potential's, at the chemical potentials given, which are in the middle of any range that is left free, and against the pure element for any added atoms. That with no reservoir has each cell at the potentials that favour it least, of those that the two crystals allow. A relaxation has settled once its forces are under 0.12 eV/Å and the next step promises under 0.03 eV, or once they are under 0.35 eV/Å and two steps have gained under 0.03 eV.", "check_against_measurements": {"summary": "This method failed its comparison with measurements on such contacts. Against published hole barriers of 38 contacts on bare or terminated diamond, it was 0.62 eV off (root mean square), and 0.31 eV too high on average. The difference between two contacts or terminations was 0.66 eV off, which ties with the 0.67 eV of predicting none. Compounds and interface energies are unchecked. That comparison came before terminated faces were made to keep their order, and a rerun of most of those cases was no better. The calculated gap is 5.30 eV, against a measured 5.47 (as quoted by Baumann and Nemanich, Journal of Applied Physics 83, 2072, 1998). So these values are this method's, and aren't known to be a real contact's.", "properties": {}}, "notes": ["every interface is clean and at 0 K; the search lets the outer 3 to 4 Å of each crystal mix, which for a reactive metal can take up most or all of the contact, as that may be only 11 Å thick", "the search is short and can miss the lowest arrangement, and the barriers have no image lowering or band bending", "the k-mesh is shifted to leave out the zone's centre, so states at a band's very edge aren't sampled; a negative barrier means that the Fermi level lies in the band, and its size is rough", "VASP supplied the band edges' small steps from the k-mesh to the true extrema, and the spin–orbit shift"], "caution": "Some of these results are doubtful; see the notes after them.", "electron_barrier_eV": 4.75, "hole_barrier_eV": 0.54, "hse06_band_gap_eV": 5.3, "interface_energy_J_per_m2": 3.15, "interface_energy_with_no_reservoir_J_per_m2": 3.15, "values_are": "means over the cells", "cells_without_a_result": 0, "barrier_standard_error_eV": 0.07, "barrier_standard_error_is": "from the 0.14 eV by which such a contact's cells usually scatter", "chemical_potentials_against_the_elements_eV": {"C": 0.0, "Be": 0.0}, "cells": [{"contact_face": "(10-11)", "contact_strains_percent": [4.4, -0.0], "area_angstrom2": 38.4, "formula": "C154Be64", "electron_barrier_eV": 4.76, "hole_barrier_eV": 0.54, "interface_energy_J_per_m2": 2.98, "k_mesh": [6, 4, 1], "largest_force_eV_per_angstrom": 0.189, "relaxation_settled": true, "thickest_mixed_layer_angstrom": 0.0, "contact_atoms": 64, "contact_atoms_over_3.6_angstrom_from_the_semiconductors": 40, "structure_from_the_learned_potential": {"lattice_angstrom": [[0.0, 4.361, 0.0], [-8.812, -2.18, 0.0], [4.389, 2.303, 36.513]], "species": ["Be", "Be", "Be", "Be", "Be", "Be", "Be", "Be", "Be", "Be", "Be", "Be", "Be", "Be", "Be", "Be", "C", "C", "C", "C", "C", "C", "C", "C", "C", "C", "C", "C", "C", "C", "C", "C", "C", "C", "C", "C", "C", "C", "C", "C", "C", "C", "C", "C", "C", "C", "C", "C", "C", "C", "C", "C", "C", "C", "C", "C", "C", "C", "C", "C", "C", "C", "C", "C", "C", "C", "C", "C", "C", "C", "C", "C", "C", "C", "C", "C", "C", "C", "C", "C", "C", "C", "C", "C", "C", "C", "C", "C", "C", "C", "C", "C", "C", "C", "C", "C", "C", "C", "C", "C", "C", "C", "C", "C", "C", "C", "C", "C", "C", "C", "C", "C", "C", "C", "C", "C", "C", "C", "C", "C", "C", "C", "C", "C", "C", "C", "C", "C", "C", "C", "C", "C", "C", "C", "C", "C", "C", "C", "C", "C", "C", "C", "C", "C", "C", "C", "C", "C", "C", "C", "C", "C", "C", "C", "C", "C", "C", "C", "C", "C", "C", "C", "C", "C", "C", "C", "C", "C", "C", "C", "Be", "Be", "Be", "Be", "Be", "Be", "Be", "Be", "Be", "Be", "Be", "Be", "Be", "Be", "Be", "Be", "Be", "Be", "Be", "Be", "Be", "Be", "Be", "Be", "Be", "Be", "Be", "Be", "Be", "Be", "Be", "Be", "Be", "Be", "Be", "Be", "Be", "Be", "Be", "Be", "Be", "Be", "Be", "Be", "Be", "Be", "Be", "Be"], "cartesian_positions_angstrom": [[-4.11, 1.124, -14.117], [-6.32, 0.69, -14.111], [-8.565, 0.039, -14.063], [-1.933, 1.636, -13.996], [-3.495, 3.334, -13.885], [-5.686, 2.865, -13.886], [-7.876, 2.237, -13.833], [-1.3, 3.832, -13.809], [-7.189, -0.438, -12.449], [-4.979, -0.048, -12.408], [-2.725, 0.337, -12.406], [-4.217, 2.111, -12.297], [-0.435, 0.758, -12.276], [-6.419, 1.793, -12.252], [-2.289, 2.709, -11.902], [-8.812, 0.844, -11.87], [-2.526, 0.007, -10.566], [-5.038, -0.003, -10.548], [-7.543, -0.001, -10.551], [-3.768, 2.179, -10.543], [-0.012, 0.01, -10.543], [-6.296, 2.167, -10.529], [-1.234, 2.192, -10.52], [-5.037, 2.912, -10.048], [-7.558, -1.46, -10.049], [-3.78, 0.72, -10.041], [-1.266, 0.725, -10.04], [-6.29, 0.722, -10.033], [-2.516, 2.92, -10.011], [-8.806, 0.732, -9.999], [-5.034, 2.912, -8.478], [-3.778, 0.725, -8.47], [-1.256, 0.73, -8.467], [-7.556, -1.458, -8.473], [-6.292, 0.724, -8.466], [-2.513, 2.908, -8.456], [0.007, 2.909, -8.451], [-6.296, -0.73, -7.96], [-5.034, 1.46, -7.964], [-7.549, 1.451, -7.952], [-2.517, 1.45, -7.959], [-3.778, -0.729, -7.959], [0.004, 1.453, -7.952], [-1.254, 3.64, -7.953], [-6.29, -0.728, -6.416], [-2.513, 1.454, -6.42], [-5.033, 1.456, -6.42], [-7.549, 1.456, -6.412], [0.001, 1.449, -6.414], [-3.774, -0.727, -6.418], [-1.26, 3.631, -6.412], [-3.77, 2.18, -5.907], [-5.031, 0.002, -5.907], [-7.554, -0.002, -5.908], [-1.255, 2.176, -5.904], [-6.291, 2.181, -5.904], [-2.517, 0.003, -5.903], [-8.814, -2.183, -5.902], [-5.031, 0.003, -4.365], [-3.779, 2.183, -4.366], [-1.252, 2.175, -4.366], [-6.292, 2.179, -4.364], [-7.55, -0.001, -4.368], [-2.516, -0.004, -4.364], [-8.809, 2.182, -4.362], [-5.036, 2.91, -3.849], [-2.512, 2.902, -3.852], [-3.77, 0.729, -3.85], [-8.809, 0.728, -3.851], [-1.258, 0.722, -3.849], [-6.293, 0.727, -3.849], [-7.55, -1.454, -3.851], [-5.036, 2.907, -2.313], [-2.518, 2.907, -2.313], [-3.777, 0.727, -2.313], [-8.812, 0.727, -2.313], [-1.259, 0.727, -2.313], [-6.294, 0.727, -2.313], [-7.553, -1.454, -2.313], [-3.777, -0.727, -1.799], [-1.259, 3.634, -1.799], [-2.518, 1.454, -1.799], [-7.553, 1.454, -1.799], [0.0, 1.454, -1.799], [-5.036, 1.454, -1.799], [-6.294, -0.727, -1.799], [-3.777, -0.727, -0.257], [-1.259, 3.634, -0.257], [-2.518, 1.454, -0.257], [-7.553, 1.454, -0.257], [0.0, 1.454, -0.257], [-5.036, 1.454, -0.257], [-6.294, -0.727, -0.257], [-2.518, 0.0, 0.257], [0.0, 4.361, 0.257], [-1.259, 2.18, 0.257], [-6.294, 2.18, 0.257], [-7.553, 0.0, 0.257], [-3.777, 2.18, 0.257], [-5.036, 0.0, 0.257], [-2.518, 0.0, 1.799], [0.0, 4.361, 1.799], [-1.259, 2.18, 1.799], [-6.294, 2.18, 1.799], [-7.553, 0.0, 1.799], [-3.777, 2.18, 1.799], [-5.036, 0.0, 1.799], [-1.259, 0.727, 2.313], [-7.553, -1.454, 2.313], [-8.812, 0.727, 2.313], [-5.036, 2.907, 2.313], [-6.294, 0.727, 2.313], [-2.518, 2.907, 2.313], [-3.777, 0.727, 2.313], [-1.26, 0.728, 3.848], [-7.553, -1.453, 3.852], [-8.811, 0.73, 3.845], [-5.034, 2.906, 3.85], [-6.294, 0.724, 3.851], [-2.516, 2.906, 3.851], [-3.777, 0.73, 3.851], [-1.257, 3.635, 4.362], [-5.037, 1.454, 4.368], [-6.292, -0.729, 4.368], [-3.776, -0.726, 4.362], [-7.553, 1.451, 4.364], [-2.516, 1.454, 4.369], [-8.814, -0.721, 4.362], [-1.257, 3.637, 5.903], [-6.292, -0.726, 5.908], [-3.778, -0.73, 5.904], [-2.517, 1.454, 5.909], [-7.55, 1.454, 5.903], [-5.034, 1.454, 5.909], [-0.002, 1.455, 5.903], [-6.294, 2.181, 6.421], [-8.807, -2.179, 6.412], [-2.521, -0.002, 6.414], [-1.26, 2.183, 6.419], [-5.034, -0.001, 6.424], [-7.553, -0.0, 6.418], [-3.775, 2.18, 6.42], [-8.821, 2.172, 7.949], [-6.286, 2.184, 7.962], [-1.266, 2.188, 7.959], [-2.522, -0.002, 7.954], [-7.553, -0.003, 7.962], [-5.044, 0.004, 7.968], [-3.782, 2.174, 7.962], [-1.266, 0.728, 8.453], [-7.559, -1.463, 8.453], [-6.3, 0.733, 8.475], [-3.78, 0.724, 8.467], [-2.528, 2.906, 8.471], [0.001, 2.903, 8.47], [-5.032, 2.912, 8.485], [-1.268, 0.721, 10.006], [-7.555, -1.464, 10.01], [-3.783, 0.734, 10.032], [-6.286, 0.732, 10.045], [-8.802, 0.726, 10.044], [-2.511, 2.915, 10.046], [-5.03, 2.907, 10.058], [-0.027, 1.44, 10.525], [-3.769, -0.709, 10.537], [-1.245, 3.624, 10.549], [-6.307, -0.726, 10.548], [-2.531, 1.456, 10.556], [-5.032, 1.457, 10.557], [-7.541, 1.451, 10.562], [-1.271, 0.602, 11.878], [-7.798, -1.243, 11.917], [-3.649, -0.339, 12.261], [-0.82, 2.87, 12.283], [-5.856, -0.666, 12.301], [-7.35, 1.124, 12.411], [-5.093, 1.498, 12.42], [-2.885, 1.891, 12.458], [-8.771, 1.983, 13.816], [-2.193, 3.575, 13.839], [-4.386, 2.95, 13.89], [-6.576, 2.479, 13.892], [-8.139, -0.18, 14.008], [-1.505, 1.413, 14.071], [-3.752, 0.765, 14.117], [-5.965, 0.328, 14.124], [-0.792, 2.949, 15.532], [-2.974, 2.341, 15.563], [-5.19, 1.782, 15.574], [-7.417, 1.293, 15.549], [-0.177, 0.746, 15.781], [-2.379, 0.152, 15.847], [-4.581, -0.409, 15.852], [-6.788, -0.906, 15.832], [-1.61, 1.691, 17.253], [-3.816, 1.128, 17.27], [-6.028, 0.585, 17.274], [-8.232, 0.057, 17.261], [-1.016, 3.856, 17.538], [-3.224, 3.293, 17.556], [-5.429, 2.746, 17.557], [-7.632, 2.22, 17.544], [-2.458, 0.464, 18.967], [-4.665, -0.099, 18.985], [-6.862, -0.643, 18.981], [-0.254, 1.012, 18.967], [-1.867, 2.63, 19.253], [-4.073, 2.066, 19.27], [-6.264, 1.52, 19.264], [-8.467, 0.992, 19.251], [-3.305, -0.757, 20.674], [-5.506, -1.351, 20.742], [-7.707, -1.879, 20.691], [-1.104, -0.195, 20.67], [-2.709, 1.415, 20.958], [-4.891, 0.807, 20.991], [-7.079, 0.284, 20.975], [-0.494, 1.976, 20.948]]}, "structure_relaxed_in_r2scan": {"lattice_angstrom": [[0.0, 4.361, 0.0], [-8.812, -2.18, 0.0], [4.359, 2.34, 36.556]], "species": ["Be", "Be", "Be", "Be", "Be", "Be", "Be", "Be", "Be", "Be", "Be", "Be", "Be", "Be", "Be", "Be", "C", "C", "C", "C", "C", "C", "C", "C", "C", "C", "C", "C", "C", "C", "C", "C", "C", "C", "C", "C", "C", "C", "C", "C", "C", "C", "C", "C", "C", "C", "C", "C", "C", "C", "C", "C", "C", "C", "C", "C", "C", "C", "C", "C", "C", "C", "C", "C", "C", "C", "C", "C", "C", "C", "C", "C", "C", "C", "C", "C", "C", "C", "C", "C", "C", "C", "C", "C", "C", "C", "C", "C", "C", "C", "C", "C", "C", "C", "C", "C", "C", "C", "C", "C", "C", "C", "C", "C", "C", "C", "C", "C", "C", "C", "C", "C", "C", "C", "C", "C", "C", "C", "C", "C", "C", "C", "C", "C", "C", "C", "C", "C", "C", "C", "C", "C", "C", "C", "C", "C", "C", "C", "C", "C", "C", "C", "C", "C", "C", "C", "C", "C", "C", "C", "C", "C", "C", "C", "C", "C", "C", "C", "C", "C", "C", "C", "C", "C", "C", "C", "C", "C", "C", "C", "Be", "Be", "Be", "Be", "Be", "Be", "Be", "Be", "Be", "Be", "Be", "Be", "Be", "Be", "Be", "Be", "Be", "Be", "Be", "Be", "Be", "Be", "Be", "Be", "Be", "Be", "Be", "Be", "Be", "Be", "Be", "Be", "Be", "Be", "Be", "Be", "Be", "Be", "Be", "Be", "Be", "Be", "Be", "Be", "Be", "Be", "Be", "Be"], "cartesian_positions_angstrom": [[-4.108, 1.113, -14.129], [-6.327, 0.661, -14.117], [-8.553, 0.086, -14.074], [-1.922, 1.617, -14.04], [-3.501, 3.313, -13.881], [-5.695, 2.837, -13.902], [-7.891, 2.292, -13.846], [-1.32, 3.821, -13.826], [-7.184, -0.467, -12.423], [-4.994, -0.056, -12.403], [-2.723, 0.322, -12.393], [-4.274, 2.054, -12.257], [-0.474, 0.787, -12.262], [-6.479, 1.77, -12.269], [-2.296, 2.646, -11.939], [-8.8, 0.869, -11.87], [-2.529, 0.01, -10.553], [-5.038, 0.001, -10.555], [-7.542, -0.003, -10.544], [-3.766, 2.176, -10.538], [-0.011, 0.01, -10.536], [-6.294, 2.161, -10.546], [-1.238, 2.187, -10.516], [-5.039, 2.911, -10.057], [-7.553, -1.463, -10.052], [-3.781, 0.723, -10.039], [-1.268, 0.723, -10.036], [-6.287, 0.721, -10.037], [-2.523, 2.923, -10.012], [-8.806, 0.728, -9.994], [-5.035, 2.904, -8.491], [-3.778, 0.728, -8.484], [-1.263, 0.73, -8.478], [-7.554, -1.452, -8.485], [-6.294, 0.721, -8.482], [-2.518, 2.91, -8.466], [0.005, 2.91, -8.458], [-6.291, -0.73, -7.974], [-5.037, 1.452, -7.973], [-7.547, 1.456, -7.966], [-2.52, 1.453, -7.965], [-3.782, -0.724, -7.97], [0.0, 1.451, -7.966], [-1.259, 3.638, -7.961], [-6.294, -0.73, -6.429], [-2.518, 1.453, -6.422], [-5.035, 1.455, -6.428], [-7.55, 1.455, -6.424], [0.003, 1.455, -6.424], [-3.78, -0.726, -6.426], [-1.257, 3.636, -6.42], [-3.777, 2.181, -5.911], [-5.038, 0.002, -5.913], [-7.549, 0.0, -5.91], [-1.258, 2.18, -5.911], [-6.293, 2.18, -5.91], [-2.519, -0.001, -5.91], [-8.809, -2.178, -5.908], [-5.036, 0.001, -4.369], [-3.775, 2.18, -4.369], [-1.26, 2.18, -4.369], [-6.293, 2.184, -4.367], [-7.554, 0.001, -4.368], [-2.518, 0.0, -4.368], [-8.812, 2.179, -4.367], [-5.033, 2.908, -3.855], [-2.517, 2.908, -3.854], [-3.776, 0.727, -3.854], [-8.814, 0.726, -3.854], [-1.259, 0.726, -3.854], [-6.295, 0.729, -3.855], [-7.554, -1.452, -3.854], [-5.036, 2.907, -2.313], [-2.518, 2.907, -2.313], [-3.777, 0.727, -2.313], [-8.812, 0.727, -2.313], [-1.259, 0.727, -2.313], [-6.294, 0.727, -2.313], [-7.553, -1.454, -2.313], [-3.777, -0.727, -1.799], [-1.259, 3.634, -1.799], [-2.518, 1.454, -1.799], [-7.553, 1.454, -1.799], [0.0, 1.454, -1.799], [-5.036, 1.454, -1.799], [-6.294, -0.727, -1.799], [-3.777, -0.727, -0.257], [-1.259, 3.634, -0.257], [-2.518, 1.454, -0.257], [-7.553, 1.454, -0.257], [0.0, 1.454, -0.257], [-5.036, 1.454, -0.257], [-6.294, -0.727, -0.257], [-2.518, 0.0, 0.257], [0.0, 4.361, 0.257], [-1.259, 2.18, 0.257], [-6.294, 2.18, 0.257], [-7.553, 0.0, 0.257], [-3.777, 2.18, 0.257], [-5.036, 0.0, 0.257], [-2.518, 0.0, 1.799], [0.0, 4.361, 1.799], [-1.259, 2.18, 1.799], [-6.294, 2.18, 1.799], [-7.553, 0.0, 1.799], [-3.777, 2.18, 1.799], [-5.036, 0.0, 1.799], [-1.259, 0.727, 2.313], [-7.553, -1.454, 2.313], [-8.812, 0.727, 2.313], [-5.036, 2.907, 2.313], [-6.294, 0.727, 2.313], [-2.518, 2.907, 2.313], [-3.777, 0.727, 2.313], [-1.256, 0.727, 3.854], [-7.551, -1.454, 3.853], [-8.81, 0.729, 3.854], [-5.035, 2.907, 3.854], [-6.291, 0.728, 3.855], [-2.516, 2.908, 3.854], [-3.77, 0.727, 3.854], [-1.258, 3.635, 4.368], [-5.03, 1.452, 4.368], [-6.293, -0.726, 4.368], [-3.776, -0.727, 4.368], [-7.55, 1.454, 4.369], [-2.514, 1.456, 4.37], [-8.809, -0.726, 4.366], [-1.264, 3.634, 5.91], [-6.294, -0.725, 5.91], [-3.778, -0.728, 5.91], [-2.518, 1.456, 5.912], [-7.552, 1.454, 5.911], [-5.035, 1.452, 5.912], [-0.0, 1.453, 5.908], [-6.292, 2.182, 6.425], [-8.814, -2.183, 6.419], [-2.522, 0.001, 6.426], [-1.258, 2.181, 6.424], [-5.035, -0.001, 6.428], [-7.554, -0.0, 6.422], [-3.777, 2.181, 6.428], [-8.811, 2.174, 7.959], [-6.291, 2.18, 7.969], [-1.261, 2.183, 7.966], [-2.524, 0.001, 7.968], [-7.551, 0.002, 7.965], [-5.036, -0.001, 7.973], [-3.778, 2.183, 7.974], [-1.261, 0.724, 8.457], [-7.556, -1.455, 8.466], [-6.293, 0.728, 8.482], [-3.78, 0.732, 8.483], [-2.518, 2.909, 8.486], [0.003, 2.903, 8.477], [-5.036, 2.908, 8.492], [-1.266, 0.724, 9.994], [-7.548, -1.469, 10.012], [-3.786, 0.732, 10.038], [-6.288, 0.73, 10.037], [-8.797, 0.729, 10.035], [-2.513, 2.916, 10.053], [-5.03, 2.906, 10.058], [-0.022, 1.446, 10.517], [-3.773, -0.708, 10.546], [-1.242, 3.622, 10.536], [-6.305, -0.722, 10.538], [-2.529, 1.456, 10.544], [-5.034, 1.455, 10.555], [-7.539, 1.444, 10.555], [-1.272, 0.579, 11.873], [-7.774, -1.194, 11.94], [-3.591, -0.318, 12.27], [-0.779, 2.84, 12.26], [-5.795, -0.603, 12.257], [-7.346, 1.13, 12.394], [-5.075, 1.508, 12.403], [-2.884, 1.918, 12.424], [-8.748, 1.991, 13.826], [-2.177, 3.519, 13.845], [-4.373, 2.974, 13.902], [-6.568, 2.499, 13.882], [-8.145, -0.166, 14.041], [-1.515, 1.364, 14.074], [-3.741, 0.79, 14.118], [-5.96, 0.338, 14.13], [-0.789, 2.942, 15.546], [-2.977, 2.334, 15.578], [-5.198, 1.817, 15.586], [-7.412, 1.306, 15.555], [-0.191, 0.752, 15.809], [-2.381, 0.138, 15.864], [-4.58, -0.394, 15.877], [-6.79, -0.896, 15.846], [-1.624, 1.703, 17.267], [-3.825, 1.141, 17.284], [-6.036, 0.604, 17.288], [-8.243, 0.066, 17.273], [-1.032, 3.864, 17.554], [-3.238, 3.303, 17.569], [-5.439, 2.762, 17.572], [-7.637, 2.229, 17.562], [-2.47, 0.487, 18.988], [-4.676, -0.073, 19.003], [-6.884, -0.618, 18.995], [-0.27, 1.029, 18.984], [-1.884, 2.65, 19.273], [-4.085, 2.088, 19.289], [-6.277, 1.545, 19.284], [-8.485, 1.006, 19.268], [-3.327, -0.709, 20.692], [-5.518, -1.322, 20.748], [-7.731, -1.854, 20.711], [-1.129, -0.176, 20.679], [-2.732, 1.456, 20.978], [-4.919, 0.848, 21.011], [-7.108, 0.305, 21.002], [-0.511, 1.974, 20.97]]}}, {"contact_face": "(10-11)", "contact_strains_percent": [4.0, -4.5], "area_angstrom2": 27.4, "formula": "C100Be46", "electron_barrier_eV": 4.78, "hole_barrier_eV": 0.52, "interface_energy_J_per_m2": 3.06, "rough_electron_barriers_at_the_semiconductors_upper_and_lower_faces_from_the_field_in_its_middle_eV": [4.88, 4.68], "k_mesh": [6, 4, 1], "largest_force_eV_per_angstrom": 0.271, "relaxation_settled": true, "thickest_mixed_layer_angstrom": 0.0, "contact_atoms": 46, "contact_atoms_over_3.6_angstrom_from_the_semiconductors": 28, "structure_from_the_learned_potential": {"lattice_angstrom": [[0.0, 4.361, 0.0], [-6.294, -2.18, 0.0], [0.051, -2.006, 34.475]], "species": ["Be", "Be", "Be", "Be", "Be", "Be", "Be", "Be", "Be", "Be", "Be", "C", "C", "C", "C", "C", "C", "C", "C", "C", "C", "C", "C", "C", "C", "C", "C", "C", "C", "C", "C", "C", "C", "C", "C", "C", "C", "C", "C", "C", "C", "C", "C", "C", "C", "C", "C", "C", "C", "C", "C", "C", "C", "C", "C", "C", "C", "C", "C", "C", "C", "C", "C", "C", "C", "C", "C", "C", "C", "C", "C", "C", "C", "C", "C", "C", "C", "C", "C", "C", "C", "C", "C", "C", "C", "C", "C", "C", "C", "C", "C", "C", "C", "C", "C", "C", "C", "C", "C", "C", "C", "C", "C", "C", "C", "C", "C", "C", "C", "C", "C", "Be", "Be", "Be", "Be", "Be", "Be", "Be", "Be", "Be", "Be", "Be", "Be", "Be", "Be", "Be", "Be", "Be", "Be", "Be", "Be", "Be", "Be", "Be", "Be", "Be", "Be", "Be", "Be", "Be", "Be", "Be", "Be", "Be", "Be", "Be"], "cartesian_positions_angstrom": [[-2.36, 2.463, -14.056], [-0.227, 3.204, -14.066], [-4.482, 1.714, -13.925], [-6.064, -1.1, -13.938], [-3.91, -0.427, -13.864], [-1.815, 0.295, -13.77], [-1.068, 1.952, -12.403], [-5.256, 0.065, -12.37], [-6.261, 2.135, -12.299], [-3.304, 0.941, -12.019], [-2.843, 3.119, -11.917], [-0.003, 4.352, -10.557], [-3.749, 2.17, -10.543], [-5.047, 0.009, -10.551], [-1.258, 2.186, -10.547], [-2.541, -0.001, -10.531], [-5.033, -1.458, -10.084], [-1.263, 0.722, -10.065], [-6.298, 0.734, -10.038], [-3.786, 0.719, -10.013], [-2.514, 2.901, -10.011], [-5.02, -1.456, -8.5], [-1.251, 0.73, -8.486], [-6.281, 0.729, -8.48], [-3.768, 0.732, -8.46], [-2.507, 2.911, -8.461], [-6.281, -0.727, -7.981], [-5.025, 1.459, -7.966], [-2.506, 1.455, -7.961], [-1.247, 3.638, -7.962], [-3.772, -0.728, -7.964], [-5.036, 1.457, -6.422], [-6.287, -0.729, -6.429], [-1.255, 3.634, -6.418], [-2.516, 1.454, -6.417], [-3.778, -0.728, -6.419], [-3.777, 2.181, -5.901], [-1.252, 2.178, -5.909], [-6.293, 2.182, -5.906], [-5.033, 0.002, -5.908], [-2.516, -0.002, -5.911], [-3.773, 2.182, -4.361], [-1.254, 2.178, -4.369], [0.003, -0.0, -4.365], [-2.514, 0.002, -4.368], [-5.033, -0.001, -4.367], [-5.033, -1.454, -3.853], [-2.511, 2.907, -3.854], [-3.774, 0.728, -3.852], [0.002, 2.905, -3.85], [-1.254, 0.727, -3.853], [-5.036, -1.454, -2.313], [-2.518, 2.907, -2.313], [-3.777, 0.727, -2.313], [0.0, 2.907, -2.313], [-1.259, 0.727, -2.313], [-3.777, -0.727, -1.799], [-1.259, 3.634, -1.799], [-2.518, 1.454, -1.799], [-5.036, 1.454, -1.799], [0.0, 1.454, -1.799], [-3.777, -0.727, -0.257], [-1.259, 3.634, -0.257], [-2.518, 1.454, -0.257], [-5.036, 1.454, -0.257], [0.0, 1.454, -0.257], [-2.518, 0.0, 0.257], [0.0, 4.361, 0.257], [-1.259, 2.18, 0.257], [-3.777, 2.18, 0.257], [-5.036, 0.0, 0.257], [-2.518, 0.0, 1.799], [0.0, 4.361, 1.799], [-1.259, 2.18, 1.799], [-3.777, 2.18, 1.799], [-5.036, 0.0, 1.799], [-1.259, 0.727, 2.313], [-5.036, -1.454, 2.313], [0.0, 2.907, 2.313], [-2.518, 2.907, 2.313], [-3.777, 0.727, 2.313], [-1.258, 0.734, 3.854], [-5.041, -1.448, 3.852], [-0.001, 2.911, 3.852], [-2.521, 2.911, 3.852], [-3.777, 0.735, 3.852], [-5.038, 1.458, 4.364], [-2.516, 1.46, 4.365], [-1.26, 3.637, 4.36], [-3.78, -0.72, 4.362], [-0.002, 1.461, 4.373], [-3.776, -0.726, 5.903], [-2.512, 1.456, 5.907], [-5.038, 1.455, 5.906], [-1.259, 3.635, 5.906], [-0.0, 1.456, 5.921], [-3.777, 2.18, 6.399], [-2.516, -0.002, 6.406], [-6.294, 2.183, 6.422], [-5.031, 0.003, 6.422], [-1.26, 2.186, 6.433], [-3.783, 2.186, 7.951], [-2.511, 0.004, 7.961], [-6.294, -2.186, 7.986], [-5.032, -0.002, 8.007], [-1.266, 2.184, 8.023], [-3.756, 0.728, 8.477], [-2.548, 2.913, 8.492], [-0.001, 2.912, 8.501], [-5.034, -1.464, 8.5], [-1.254, 0.718, 8.5], [-3.461, 1.971, 9.86], [-2.986, -0.213, 9.955], [-0.028, 2.951, 10.243], [-1.044, 0.658, 10.318], [-5.233, -1.233, 10.352], [-4.487, 0.425, 11.714], [-2.392, 1.143, 11.811], [-0.237, 1.821, 11.882], [-1.82, 3.362, 11.87], [-6.076, 1.878, 12.011], [-3.941, 2.617, 12.001], [-1.093, 0.579, 13.504], [-3.17, -0.136, 13.466], [-5.267, -0.893, 13.52], [-0.572, 2.791, 13.769], [-2.666, 2.065, 13.726], [-4.769, 1.309, 13.754], [-1.918, 3.637, 15.227], [-4.008, 2.899, 15.214], [-6.109, 2.18, 15.226], [-1.409, 1.482, 15.482], [-3.501, 0.746, 15.475], [-5.597, 0.024, 15.487], [-2.748, 2.328, 16.948], [-4.84, 1.592, 16.942], [-0.653, 3.051, 16.937], [-2.241, 0.175, 17.209], [-4.332, -0.562, 17.196], [-0.141, 0.895, 17.199], [-3.583, 1.008, 18.694], [-5.678, 0.282, 18.654], [-1.482, 1.766, 18.669], [-3.081, 3.21, 18.956], [-5.157, 2.495, 18.919], [-0.984, 3.968, 18.902]]}, "structure_relaxed_in_r2scan": {"lattice_angstrom": [[0.0, 4.361, 0.0], [-6.294, -2.18, 0.0], [0.047, -1.966, 34.584]], "species": ["Be", "Be", "Be", "Be", "Be", "Be", "Be", "Be", "Be", "Be", "Be", "C", "C", "C", "C", "C", "C", "C", "C", "C", "C", "C", "C", "C", "C", "C", "C", "C", "C", "C", "C", "C", "C", "C", "C", "C", "C", "C", "C", "C", "C", "C", "C", "C", "C", "C", "C", "C", "C", "C", "C", "C", "C", "C", "C", "C", "C", "C", "C", "C", "C", "C", "C", "C", "C", "C", "C", "C", "C", "C", "C", "C", "C", "C", "C", "C", "C", "C", "C", "C", "C", "C", "C", "C", "C", "C", "C", "C", "C", "C", "C", "C", "C", "C", "C", "C", "C", "C", "C", "C", "C", "C", "C", "C", "C", "C", "C", "C", "C", "C", "C", "Be", "Be", "Be", "Be", "Be", "Be", "Be", "Be", "Be", "Be", "Be", "Be", "Be", "Be", "Be", "Be", "Be", "Be", "Be", "Be", "Be", "Be", "Be", "Be", "Be", "Be", "Be", "Be", "Be", "Be", "Be", "Be", "Be", "Be", "Be"], "cartesian_positions_angstrom": [[-2.341, 2.446, -14.057], [-0.204, 3.181, -14.081], [-4.443, 1.678, -13.949], [-6.033, -1.128, -13.965], [-3.895, -0.439, -13.879], [-1.81, 0.317, -13.794], [-1.038, 1.941, -12.402], [-5.252, 0.075, -12.382], [-6.26, 2.11, -12.304], [-3.318, 0.922, -11.975], [-2.783, 3.078, -11.87], [0.003, 4.358, -10.57], [-3.748, 2.179, -10.541], [-5.04, 0.016, -10.563], [-1.256, 2.195, -10.554], [-2.532, 0.006, -10.527], [-5.029, -1.449, -10.09], [-1.257, 0.73, -10.072], [-6.294, 0.738, -10.049], [-3.788, 0.725, -10.01], [-2.506, 2.906, -9.995], [-5.031, -1.45, -8.503], [-1.264, 0.732, -8.499], [-6.3, 0.728, -8.492], [-3.778, 0.733, -8.468], [-2.516, 2.91, -8.464], [-6.296, -0.725, -7.982], [-5.044, 1.458, -7.971], [-2.515, 1.458, -7.966], [-1.258, 3.641, -7.972], [-3.778, -0.725, -7.966], [-5.04, 1.456, -6.422], [-6.296, -0.725, -6.43], [-1.259, 3.636, -6.429], [-2.518, 1.451, -6.427], [-3.779, -0.727, -6.424], [-3.777, 2.18, -5.911], [-1.263, 2.182, -5.916], [-6.299, 2.185, -5.916], [-5.038, 0.0, -5.915], [-2.518, 0.001, -5.911], [-3.775, 2.181, -4.367], [-1.259, 2.181, -4.371], [0.0, 0.002, -4.371], [-2.519, 0.0, -4.368], [-5.036, 0.001, -4.371], [-5.035, -1.453, -3.856], [-2.517, 2.909, -3.854], [-3.778, 0.727, -3.855], [-0.001, 2.909, -3.856], [-1.26, 0.727, -3.856], [-5.036, -1.454, -2.313], [-2.518, 2.907, -2.313], [-3.777, 0.727, -2.313], [0.0, 2.907, -2.313], [-1.259, 0.727, -2.313], [-3.777, -0.727, -1.799], [-1.259, 3.634, -1.799], [-2.518, 1.454, -1.799], [-5.036, 1.454, -1.799], [0.0, 1.454, -1.799], [-3.777, -0.727, -0.257], [-1.259, 3.634, -0.257], [-2.518, 1.454, -0.257], [-5.036, 1.454, -0.257], [0.0, 1.454, -0.257], [-2.518, 0.0, 0.257], [0.0, 4.361, 0.257], [-1.259, 2.18, 0.257], [-3.777, 2.18, 0.257], [-5.036, 0.0, 0.257], [-2.518, 0.0, 1.799], [0.0, 4.361, 1.799], [-1.259, 2.18, 1.799], [-3.777, 2.18, 1.799], [-5.036, 0.0, 1.799], [-1.259, 0.727, 2.313], [-5.036, -1.454, 2.313], [0.0, 2.907, 2.313], [-2.518, 2.907, 2.313], [-3.777, 0.727, 2.313], [-1.257, 0.726, 3.852], [-5.036, -1.452, 3.852], [-0.001, 2.906, 3.85], [-2.515, 2.906, 3.853], [-3.778, 0.728, 3.854], [-5.042, 1.453, 4.36], [-2.514, 1.452, 4.363], [-1.255, 3.633, 4.362], [-3.778, -0.728, 4.365], [-0.002, 1.456, 4.364], [-3.773, -0.729, 5.904], [-2.514, 1.45, 5.904], [-5.038, 1.449, 5.9], [-1.254, 3.628, 5.905], [0.001, 1.45, 5.913], [-3.781, 2.174, 6.401], [-2.511, -0.007, 6.409], [-6.292, 2.179, 6.422], [-5.032, -0.003, 6.424], [-1.26, 2.177, 6.434], [-3.791, 2.193, 7.93], [-2.505, 0.008, 7.946], [-6.292, -2.186, 7.978], [-5.04, 0.005, 7.999], [-1.257, 2.179, 8.018], [-3.763, 0.728, 8.458], [-2.539, 2.91, 8.471], [-0.002, 2.918, 8.502], [-5.041, -1.458, 8.488], [-1.252, 0.715, 8.492], [-3.501, 2.011, 9.802], [-2.975, -0.195, 9.899], [-0.021, 2.98, 10.23], [-1.036, 0.652, 10.303], [-5.251, -1.214, 10.329], [-4.478, 0.402, 11.712], [-2.394, 1.156, 11.795], [-0.255, 1.85, 11.882], [-1.845, 3.399, 11.857], [-6.082, 1.902, 11.999], [-3.947, 2.631, 11.975], [-1.096, 0.593, 13.508], [-3.177, -0.139, 13.474], [-5.276, -0.881, 13.52], [-0.582, 2.807, 13.766], [-2.685, 2.074, 13.735], [-4.776, 1.325, 13.756], [-1.923, 3.643, 15.249], [-4.013, 2.908, 15.244], [-6.112, 2.187, 15.253], [-1.399, 1.499, 15.502], [-3.5, 0.767, 15.491], [-5.596, 0.043, 15.505], [-2.738, 2.338, 17.001], [-4.838, 1.607, 16.99], [-0.641, 3.064, 16.987], [-2.224, 0.198, 17.248], [-4.316, -0.537, 17.243], [-0.126, 0.919, 17.239], [-3.553, 1.034, 18.761], [-5.658, 0.302, 18.73], [-1.463, 1.783, 18.738], [-3.061, 3.247, 19.02], [-5.144, 2.517, 18.987], [-0.964, 3.99, 18.974]]}}, {"contact_face": "(10-11)", "contact_strains_percent": [4.0, -4.5], "area_angstrom2": 27.4, "formula": "C100Be46", "electron_barrier_eV": 4.78, "hole_barrier_eV": 0.52, "interface_energy_J_per_m2": 3.08, "rough_electron_barriers_at_the_semiconductors_upper_and_lower_faces_from_the_field_in_its_middle_eV": [4.68, 4.88], "k_mesh": [6, 4, 1], "largest_force_eV_per_angstrom": 0.245, "relaxation_settled": true, "thickest_mixed_layer_angstrom": 0.0, "contact_atoms": 46, "contact_atoms_over_3.6_angstrom_from_the_semiconductors": 30, "structure_from_the_learned_potential": {"lattice_angstrom": [[0.0, 4.361, 0.0], [-6.294, -2.18, 0.0], [-2.626, -0.654, 34.49]], "species": ["Be", "Be", "Be", "Be", "Be", "Be", "Be", "Be", "Be", "Be", "Be", "C", "C", "C", "C", "C", "C", "C", "C", "C", "C", "C", "C", "C", "C", "C", "C", "C", "C", "C", "C", "C", "C", "C", "C", "C", "C", "C", "C", "C", "C", "C", "C", "C", "C", "C", "C", "C", "C", "C", "C", "C", "C", "C", "C", "C", "C", "C", "C", "C", "C", "C", "C", "C", "C", "C", "C", "C", "C", "C", "C", "C", "C", "C", "C", "C", "C", "C", "C", "C", "C", "C", "C", "C", "C", "C", "C", "C", "C", "C", "C", "C", "C", "C", "C", "C", "C", "C", "C", "C", "C", "C", "C", "C", "C", "C", "C", "C", "C", "C", "C", "Be", "Be", "Be", "Be", "Be", "Be", "Be", "Be", "Be", "Be", "Be", "Be", "Be", "Be", "Be", "Be", "Be", "Be", "Be", "Be", "Be", "Be", "Be", "Be", "Be", "Be", "Be", "Be", "Be", "Be", "Be", "Be", "Be", "Be", "Be"], "cartesian_positions_angstrom": [[-6.062, 1.77, -12.0], [-3.894, 2.491, -11.976], [-1.799, 3.205, -11.895], [-0.224, 1.713, -11.892], [-2.357, 0.979, -11.853], [-4.484, 0.275, -11.724], [-5.207, -1.382, -10.344], [-1.037, 0.51, -10.324], [-6.272, 0.687, -10.241], [-3.223, -0.471, -10.003], [-2.872, 1.671, -9.862], [-5.046, -1.449, -8.503], [0.002, 2.898, -8.493], [-1.256, 0.73, -8.494], [-2.543, 2.9, -8.483], [-3.748, 0.719, -8.487], [-5.026, 1.453, -8.018], [-1.266, 3.626, -8.006], [-6.297, -0.729, -7.985], [-3.787, -0.734, -7.973], [-2.51, 1.441, -7.95], [-5.034, 1.459, -6.429], [-1.268, 3.64, -6.425], [-6.299, -0.72, -6.424], [-3.784, -0.721, -6.413], [-2.523, 1.458, -6.401], [-6.298, 2.187, -5.928], [-3.781, 2.182, -5.91], [-1.265, 2.185, -5.91], [-5.042, 0.009, -5.91], [-2.524, 0.005, -5.904], [-0.006, 4.359, -4.377], [-3.781, 2.18, -4.367], [-1.265, 2.183, -4.369], [-2.522, -0.0, -4.363], [-5.04, 0.003, -4.365], [-5.041, -1.454, -3.856], [-2.522, 2.908, -3.852], [-3.782, 0.727, -3.853], [-0.006, 2.906, -3.856], [-1.264, 0.729, -3.856], [-5.036, -1.454, -2.313], [-2.518, 2.907, -2.313], [-3.777, 0.727, -2.313], [0.0, 2.907, -2.313], [-1.259, 0.727, -2.313], [-3.777, -0.727, -1.799], [-1.259, 3.634, -1.799], [-2.518, 1.454, -1.799], [-5.036, 1.454, -1.799], [0.0, 1.454, -1.799], [-3.777, -0.727, -0.257], [-1.259, 3.634, -0.257], [-2.518, 1.454, -0.257], [-5.036, 1.454, -0.257], [0.0, 1.454, -0.257], [-2.518, 0.0, 0.257], [0.0, 4.361, 0.257], [-1.259, 2.18, 0.257], [-3.777, 2.18, 0.257], [-5.036, 0.0, 0.257], [-2.518, 0.0, 1.799], [0.0, 4.361, 1.799], [-1.259, 2.18, 1.799], [-3.777, 2.18, 1.799], [-5.036, 0.0, 1.799], [-1.259, 0.727, 2.313], [-5.036, -1.454, 2.313], [0.0, 2.907, 2.313], [-2.518, 2.907, 2.313], [-3.777, 0.727, 2.313], [-1.259, 0.725, 3.854], [-5.041, -1.466, 3.855], [-0.006, 2.906, 3.854], [-2.525, 2.902, 3.853], [-3.774, 0.724, 3.855], [-5.036, 1.441, 4.366], [-1.267, 3.632, 4.364], [-3.783, -0.732, 4.364], [-2.516, 1.45, 4.369], [-0.0, 1.452, 4.368], [-5.04, 1.445, 5.903], [-1.257, 3.63, 5.905], [-2.516, 1.45, 5.908], [-6.295, -0.734, 5.905], [-3.777, -0.737, 5.906], [-6.294, 2.176, 6.421], [-1.256, 2.176, 6.417], [-3.78, 2.169, 6.42], [-2.519, -0.005, 6.419], [-5.034, -0.008, 6.412], [-0.01, 4.35, 7.962], [-1.271, 2.173, 7.96], [-3.785, 2.174, 7.966], [-2.527, -0.001, 7.971], [-5.037, -0.009, 7.956], [-6.302, 0.712, 8.453], [-5.045, -1.462, 8.464], [-2.525, 2.905, 8.482], [-1.262, 0.722, 8.476], [-3.789, 0.724, 8.489], [-0.007, 2.916, 10.003], [-5.034, -1.445, 10.02], [-2.521, 2.904, 10.049], [-1.26, 0.736, 10.049], [-3.783, 0.723, 10.076], [-6.281, -0.724, 10.532], [-5.062, 1.459, 10.537], [-1.261, 3.637, 10.539], [-3.777, -0.734, 10.559], [-2.52, 1.454, 10.551], [-5.951, 0.516, 11.906], [-5.577, -1.7, 12.039], [-2.532, 1.49, 12.296], [-1.482, 3.842, 12.373], [-3.606, -0.802, 12.4], [-4.334, 1.898, 13.771], [-0.165, 3.372, 13.906], [-2.298, 2.642, 13.944], [-0.723, 1.147, 13.943], [-4.923, -0.32, 14.028], [-2.754, 0.404, 14.052], [-1.458, -0.465, 15.572], [-5.67, -1.919, 15.528], [-3.577, -1.169, 15.572], [-1.981, 1.688, 15.829], [-6.175, 0.231, 15.79], [-4.077, 0.994, 15.813], [-0.632, 0.843, 17.288], [-4.834, -0.602, 17.276], [-2.735, 0.118, 17.283], [-1.141, 2.996, 17.548], [-5.345, 1.552, 17.535], [-3.247, 2.274, 17.546], [-6.095, -0.031, 19.011], [-4.005, 0.705, 18.997], [-1.898, 1.427, 19.0], [-0.313, -0.058, 19.27], [-4.514, -1.503, 19.257], [-2.412, -0.778, 19.262], [-5.266, 1.288, 20.755], [-3.167, 2.013, 20.715], [-1.071, 2.706, 20.731], [-5.771, -0.923, 21.014], [-3.689, -0.195, 20.972], [-1.571, 0.508, 20.971]]}, "structure_relaxed_in_r2scan": {"lattice_angstrom": [[0.0, 4.361, 0.0], [-6.294, -2.18, 0.0], [-2.707, -0.624, 34.618]], "species": ["Be", "Be", "Be", "Be", "Be", "Be", "Be", "Be", "Be", "Be", "Be", "C", "C", "C", "C", "C", "C", "C", "C", "C", "C", "C", "C", "C", "C", "C", "C", "C", "C", "C", "C", "C", "C", "C", "C", "C", "C", "C", "C", "C", "C", "C", "C", "C", "C", "C", "C", "C", "C", "C", "C", "C", "C", "C", "C", "C", "C", "C", "C", "C", "C", "C", "C", "C", "C", "C", "C", "C", "C", "C", "C", "C", "C", "C", "C", "C", "C", "C", "C", "C", "C", "C", "C", "C", "C", "C", "C", "C", "C", "C", "C", "C", "C", "C", "C", "C", "C", "C", "C", "C", "C", "C", "C", "C", "C", "C", "C", "C", "C", "C", "C", "Be", "Be", "Be", "Be", "Be", "Be", "Be", "Be", "Be", "Be", "Be", "Be", "Be", "Be", "Be", "Be", "Be", "Be", "Be", "Be", "Be", "Be", "Be", "Be", "Be", "Be", "Be", "Be", "Be", "Be", "Be", "Be", "Be", "Be", "Be"], "cartesian_positions_angstrom": [[-6.028, 1.749, -12.014], [-3.871, 2.466, -11.968], [-1.782, 3.215, -11.9], [-0.197, 1.694, -11.905], [-2.323, 0.97, -11.871], [-4.432, 0.217, -11.731], [-5.2, -1.387, -10.342], [-0.999, 0.456, -10.309], [-6.227, 0.663, -10.242], [-3.261, -0.535, -9.934], [-2.76, 1.606, -9.782], [-5.038, -1.448, -8.502], [-0.007, 2.901, -8.506], [-1.259, 0.73, -8.483], [-2.535, 2.913, -8.468], [-3.753, 0.72, -8.48], [-5.038, 1.45, -8.026], [-1.26, 3.63, -7.997], [-6.294, -0.722, -7.992], [-3.791, -0.731, -7.949], [-2.511, 1.447, -7.93], [-5.037, 1.452, -6.442], [-1.263, 3.631, -6.431], [-6.294, -0.727, -6.431], [-3.782, -0.725, -6.409], [-2.514, 1.455, -6.4], [-6.298, 2.181, -5.925], [-3.782, 2.179, -5.914], [-1.255, 2.181, -5.908], [-5.039, 0.003, -5.915], [-2.519, -0.002, -5.904], [0.001, 4.36, -4.374], [-3.779, 2.18, -4.37], [-1.259, 2.182, -4.364], [-2.517, -0.002, -4.363], [-5.035, 0.002, -4.368], [-5.038, -1.454, -3.858], [-2.522, 2.907, -3.853], [-3.777, 0.73, -3.854], [0.0, 2.91, -3.856], [-1.258, 0.726, -3.856], [-5.036, -1.454, -2.313], [-2.518, 2.907, -2.313], [-3.777, 0.727, -2.313], [0.0, 2.907, -2.313], [-1.259, 0.727, -2.313], [-3.777, -0.727, -1.799], [-1.259, 3.634, -1.799], [-2.518, 1.454, -1.799], [-5.036, 1.454, -1.799], [0.0, 1.454, -1.799], [-3.777, -0.727, -0.257], [-1.259, 3.634, -0.257], [-2.518, 1.454, -0.257], [-5.036, 1.454, -0.257], [0.0, 1.454, -0.257], [-2.518, 0.0, 0.257], [0.0, 4.361, 0.257], [-1.259, 2.18, 0.257], [-3.777, 2.18, 0.257], [-5.036, 0.0, 0.257], [-2.518, 0.0, 1.799], [0.0, 4.361, 1.799], [-1.259, 2.18, 1.799], [-3.777, 2.18, 1.799], [-5.036, 0.0, 1.799], [-1.259, 0.727, 2.313], [-5.036, -1.454, 2.313], [0.0, 2.907, 2.313], [-2.518, 2.907, 2.313], [-3.777, 0.727, 2.313], [-1.256, 0.724, 3.855], [-5.032, -1.457, 3.856], [0.002, 2.903, 3.856], [-2.512, 2.909, 3.856], [-3.773, 0.726, 3.855], [-5.035, 1.451, 4.368], [-1.255, 3.634, 4.372], [-3.774, -0.727, 4.365], [-2.515, 1.454, 4.365], [0.003, 1.451, 4.367], [-5.029, 1.45, 5.91], [-1.252, 3.63, 5.916], [-2.516, 1.449, 5.908], [-6.289, -0.726, 5.908], [-3.77, -0.731, 5.909], [-6.288, 2.182, 6.419], [-1.26, 2.174, 6.422], [-3.771, 2.177, 6.424], [-2.514, -0.002, 6.426], [-5.028, -0.002, 6.42], [0.007, 4.355, 7.961], [-1.259, 2.176, 7.965], [-3.765, 2.173, 7.97], [-2.509, 0.001, 7.977], [-5.025, -0.001, 7.964], [-6.293, 0.718, 8.458], [-5.024, -1.457, 8.462], [-2.512, 2.91, 8.486], [-1.248, 0.725, 8.485], [-3.772, 0.722, 8.496], [-0.001, 2.915, 9.988], [-5.017, -1.448, 10.004], [-2.508, 2.898, 10.046], [-1.251, 0.724, 10.052], [-3.772, 0.726, 10.08], [-6.274, -0.732, 10.522], [-5.053, 1.463, 10.535], [-1.253, 3.627, 10.542], [-3.764, -0.739, 10.554], [-2.505, 1.455, 10.558], [-6.034, 0.569, 11.844], [-5.551, -1.649, 11.99], [-2.579, 1.514, 12.295], [-1.512, 3.9, 12.365], [-3.607, -0.796, 12.395], [-4.375, 1.959, 13.784], [-0.19, 3.388, 13.926], [-2.316, 2.664, 13.959], [-0.731, 1.144, 13.953], [-4.936, -0.288, 14.021], [-2.778, 0.428, 14.068], [-1.486, -0.442, 15.599], [-5.697, -1.877, 15.565], [-3.602, -1.143, 15.597], [-1.993, 1.713, 15.846], [-6.187, 0.258, 15.836], [-4.103, 1.017, 15.834], [-0.655, 0.872, 17.34], [-4.858, -0.577, 17.329], [-2.763, 0.145, 17.344], [-1.182, 3.012, 17.595], [-5.373, 1.561, 17.58], [-3.279, 2.291, 17.591], [-6.141, -0.007, 19.091], [-4.038, 0.722, 19.076], [-1.94, 1.443, 19.08], [-0.361, -0.05, 19.343], [-4.564, -1.499, 19.331], [-2.456, -0.772, 19.327], [-5.326, 1.295, 20.835], [-3.226, 2.021, 20.826], [-1.116, 2.718, 20.837], [-5.817, -0.93, 21.106], [-3.734, -0.186, 21.072], [-1.618, 0.516, 21.074]]}}, {"contact_face": "(0001)", "contact_strains_percent": [-1.9, -1.9], "area_angstrom2": 38.4, "formula": "C140Be75", "electron_barrier_eV": 4.7, "hole_barrier_eV": 0.6, "interface_energy_J_per_m2": 3.47, "rough_electron_barriers_at_the_semiconductors_upper_and_lower_faces_from_the_field_in_its_middle_eV": [4.58, 4.81], "k_mesh": [6, 6, 1], "largest_force_eV_per_angstrom": 0.322, "relaxation_settled": true, "thickest_mixed_layer_angstrom": 0.0, "contact_atoms": 75, "contact_atoms_over_3.6_angstrom_from_the_semiconductors": 54, "structure_from_the_learned_potential": {"lattice_angstrom": [[-1.259, 6.541, 0.0], [-5.035, -4.361, 0.0], [-0.428, 0.722, 36.627]], "species": ["Be", "Be", "Be", "Be", "Be", "Be", "Be", "Be", "Be", "Be", "Be", "Be", "Be", "Be", "C", "C", "C", "C", "C", "C", "C", "C", "C", "C", "C", "C", "C", "C", "C", "C", "C", "C", "C", "C", "C", "C", "C", "C", "C", "C", "C", "C", "C", "C", "C", "C", "C", "C", "C", "C", "C", "C", "C", "C", "C", "C", "C", "C", "C", "C", "C", "C", "C", "C", "C", "C", "C", "C", "C", "C", "C", "C", "C", "C", "C", "C", "C", "C", "C", "C", "C", "C", "C", "C", "C", "C", "C", "C", "C", "C", "C", "C", "C", "C", "C", "C", "C", "C", "C", "C", "C", "C", "C", "C", "C", "C", "C", "C", "C", "C", "C", "C", "C", "C", "C", "C", "C", "C", "C", "C", "C", "C", "C", "C", "C", "C", "C", "C", "C", "C", "C", "C", "C", "C", "C", "C", "C", "C", "C", "C", "C", "C", "C", "C", "C", "C", "C", "C", "C", "C", "C", "C", "C", "C", "Be", "Be", "Be", "Be", "Be", "Be", "Be", "Be", "Be", "Be", "Be", "Be", "Be", "Be", "Be", "Be", "Be", "Be", "Be", "Be", "Be", "Be", "Be", "Be", "Be", "Be", "Be", "Be", "Be", "Be", "Be", "Be", "Be", "Be", "Be", "Be", "Be", "Be", "Be", "Be", "Be", "Be", "Be", "Be", "Be", "Be", "Be", "Be", "Be", "Be", "Be", "Be", "Be", "Be", "Be", "Be", "Be", "Be", "Be", "Be", "Be"], "cartesian_positions_angstrom": [[-4.196, 3.892, -11.985], [-2.531, 5.311, -11.985], [-3.335, -0.495, -11.982], [-5.46, 0.256, -11.826], [-5.851, 2.416, -11.823], [-3.787, 1.675, -11.825], [-2.123, 3.152, -11.83], [-5.012, -1.921, -11.827], [-1.666, 0.934, -11.824], [-2.516, -1.456, -10.265], [-5.036, 1.45, -9.773], [-5.116, -2.989, -9.763], [-2.551, 1.556, -9.761], [-1.157, 3.603, -9.765], [-2.521, -1.458, -8.564], [-3.772, 0.763, -8.488], [-5.074, 2.885, -8.488], [-1.274, 0.74, -8.484], [-1.23, 5.06, -8.49], [-5.047, -1.475, -8.485], [-2.501, 2.906, -8.481], [-3.787, 3.625, -8.05], [-1.255, -0.737, -8.05], [-3.778, -0.72, -8.049], [-5.052, -2.912, -7.941], [-2.512, 1.464, -7.939], [-1.252, 3.618, -7.941], [-5.037, 1.447, -7.945], [-3.776, 3.63, -6.441], [-1.254, -0.73, -6.44], [-3.776, -0.724, -6.442], [-5.034, -2.91, -6.397], [-2.517, 1.452, -6.399], [-1.261, 3.628, -6.398], [-5.035, 1.452, -6.402], [-3.77, -2.178, -5.92], [-2.521, 4.36, -5.919], [-2.515, -0.007, -5.916], [-3.777, 2.18, -5.905], [-6.295, 2.176, -5.902], [-5.035, -0.005, -5.905], [-1.257, 2.175, -5.888], [-3.772, -2.177, -4.371], [-2.521, 4.365, -4.37], [-3.778, 2.185, -4.362], [-2.521, -0.001, -4.368], [0.0, -0.001, -4.36], [-5.035, -0.002, -4.363], [-1.26, 2.182, -4.354], [-5.031, -1.454, -3.853], [-1.26, 5.088, -3.854], [-3.779, 0.725, -3.853], [-5.035, 2.913, -3.855], [-1.261, 0.722, -3.852], [-2.52, 2.913, -3.849], [-2.519, -1.451, -3.857], [-5.036, -1.454, -2.313], [-1.259, 5.088, -2.313], [-3.777, 0.727, -2.313], [-5.036, 2.907, -2.313], [-1.259, 0.727, -2.313], [-2.518, 2.907, -2.313], [-2.518, -1.454, -2.313], [-3.777, -0.727, -1.799], [-5.036, 1.454, -1.799], [-2.518, 1.454, -1.799], [-3.777, 3.634, -1.799], [-5.036, -2.907, -1.799], [-1.259, 3.634, -1.799], [-1.259, -0.727, -1.799], [-3.777, -0.727, -0.257], [-5.036, 1.454, -0.257], [-2.518, 1.454, -0.257], [-3.777, 3.634, -0.257], [-5.036, -2.907, -0.257], [-1.259, 3.634, -0.257], [-1.259, -0.727, -0.257], [-2.518, 0.0, 0.257], [-3.777, 2.18, 0.257], [-1.259, 2.18, 0.257], [-2.518, 4.361, 0.257], [-3.777, -2.18, 0.257], [-5.036, 0.0, 0.257], [-1.259, 6.541, 0.257], [-2.518, 0.0, 1.799], [-3.777, 2.18, 1.799], [-1.259, 2.18, 1.799], [-2.518, 4.361, 1.799], [-3.777, -2.18, 1.799], [-5.036, 0.0, 1.799], [-1.259, 6.541, 1.799], [-1.259, 0.727, 2.313], [-2.518, 2.907, 2.313], [-5.036, -1.454, 2.313], [-1.259, 5.088, 2.313], [-2.518, -1.454, 2.313], [-3.777, 0.727, 2.313], [-5.036, 2.907, 2.313], [-1.264, 0.727, 3.852], [-2.521, 2.913, 3.857], [-5.041, -1.455, 3.853], [-1.258, 5.089, 3.856], [-2.521, -1.456, 3.852], [-3.781, 0.729, 3.852], [-5.038, 2.91, 3.858], [-5.041, -2.905, 4.371], [-5.037, 1.456, 4.368], [-3.779, 3.636, 4.372], [-2.522, 1.457, 4.366], [-1.26, 3.637, 4.367], [-3.781, -0.727, 4.367], [-1.263, -0.728, 4.367], [-5.044, -2.907, 5.909], [-5.039, 1.454, 5.906], [-1.263, 3.637, 5.906], [-3.78, 3.636, 5.909], [-2.52, 1.456, 5.905], [-3.782, -0.724, 5.909], [-1.266, -0.727, 5.907], [-2.521, 4.363, 6.42], [-3.783, -2.18, 6.418], [-0.007, -0.002, 6.417], [-1.264, 2.184, 6.422], [-3.779, 2.181, 6.417], [-5.04, 0.004, 6.43], [-2.524, 0.003, 6.422], [-2.517, 4.36, 7.964], [-3.777, -2.182, 7.962], [-2.517, 0.002, 7.965], [-1.257, 2.181, 7.962], [-6.292, 2.18, 7.962], [-3.778, 2.18, 7.961], [-5.037, 0.001, 7.98], [-1.256, 0.729, 8.461], [-2.517, 2.905, 8.461], [-2.516, -1.454, 8.465], [-5.035, 2.906, 8.466], [-3.773, 0.728, 8.484], [-5.039, -1.457, 8.482], [-1.262, 5.091, 8.485], [-5.046, 2.895, 10.016], [-2.53, -1.44, 10.02], [-2.507, 2.908, 10.017], [-1.262, 0.728, 10.023], [-3.775, 0.728, 10.057], [-1.26, 5.091, 10.059], [-5.039, -1.457, 10.06], [-3.781, 3.633, 10.531], [-5.032, -2.922, 10.551], [-2.514, 1.464, 10.549], [-1.275, -0.728, 10.549], [-5.035, 1.456, 10.553], [-3.781, -0.725, 10.556], [-1.262, 3.634, 10.558], [-1.26, 0.725, 11.852], [-2.932, 2.605, 12.019], [-2.054, -1.662, 12.02], [-3.837, -3.124, 12.023], [-4.83, 1.29, 12.323], [-4.021, -0.825, 12.325], [-1.222, 3.894, 12.326], [-2.053, 1.703, 13.922], [-5.057, -3.439, 13.923], [-1.714, -0.45, 13.922], [-4.221, 2.422, 13.941], [-2.511, 3.856, 13.94], [-3.349, -1.922, 13.94], [-5.407, -1.235, 14.06], [-3.787, 0.296, 14.06], [-5.923, 0.935, 14.061], [-0.834, 1.921, 15.783], [-2.515, 0.494, 15.781], [-0.439, -0.248, 15.783], [-4.182, -0.963, 15.795], [-2.092, -1.702, 15.758], [-1.261, 4.094, 15.797], [-3.785, -3.145, 15.76], [-2.947, 2.653, 15.76], [-4.638, 1.216, 15.796], [-5.039, -3.4, 17.566], [-1.686, -0.491, 17.561], [-5.881, 0.961, 17.578], [-3.361, -1.946, 17.561], [-2.524, 3.87, 17.563], [-5.458, -1.218, 17.577], [-4.2, 2.418, 17.565], [-2.102, 1.692, 17.564], [-3.782, 0.238, 17.574], [-0.844, 1.929, 19.356], [-2.522, 0.477, 19.345], [-0.424, -0.25, 19.353], [-4.201, -0.978, 19.348], [-2.102, -1.705, 19.34], [-1.263, 4.111, 19.358], [-3.782, -3.158, 19.349], [-2.943, 2.657, 19.351], [-4.621, 1.204, 19.356], [-5.042, -3.401, 21.145], [-1.682, -0.494, 21.122], [-5.88, 0.958, 21.147], [-3.363, -1.949, 21.122], [-2.521, 3.865, 21.139], [-5.463, -1.222, 21.142], [-4.201, 2.414, 21.145], [-2.104, 1.69, 21.14], [-3.784, 0.234, 21.125], [-0.848, 1.929, 22.952], [-2.524, 0.476, 22.895], [-0.423, -0.255, 22.944], [-4.204, -0.982, 22.897], [-2.1, -1.708, 22.894], [-1.264, 4.104, 22.952], [-3.785, -3.161, 22.944], [-2.941, 2.656, 22.952], [-4.622, 1.203, 22.945]]}, "structure_relaxed_in_r2scan": {"lattice_angstrom": [[-1.259, 6.541, 0.0], [-5.035, -4.361, 0.0], [-0.41, 0.722, 36.772]], "species": ["Be", "Be", "Be", "Be", "Be", "Be", "Be", "Be", "Be", "Be", "Be", "Be", "Be", "Be", "C", "C", "C", "C", "C", "C", "C", "C", "C", "C", "C", "C", "C", "C", "C", "C", "C", "C", "C", "C", "C", "C", "C", "C", "C", "C", "C", "C", "C", "C", "C", "C", "C", "C", "C", "C", "C", "C", "C", "C", "C", "C", "C", "C", "C", "C", "C", "C", "C", "C", "C", "C", "C", "C", "C", "C", "C", "C", "C", "C", "C", "C", "C", "C", "C", "C", "C", "C", "C", "C", "C", "C", "C", "C", "C", "C", "C", "C", "C", "C", "C", "C", "C", "C", "C", "C", "C", "C", "C", "C", "C", "C", "C", "C", "C", "C", "C", "C", "C", "C", "C", "C", "C", "C", "C", "C", "C", "C", "C", "C", "C", "C", "C", "C", "C", "C", "C", "C", "C", "C", "C", "C", "C", "C", "C", "C", "C", "C", "C", "C", "C", "C", "C", "C", "C", "C", "C", "C", "C", "C", "Be", "Be", "Be", "Be", "Be", "Be", "Be", "Be", "Be", "Be", "Be", "Be", "Be", "Be", "Be", "Be", "Be", "Be", "Be", "Be", "Be", "Be", "Be", "Be", "Be", "Be", "Be", "Be", "Be", "Be", "Be", "Be", "Be", "Be", "Be", "Be", "Be", "Be", "Be", "Be", "Be", "Be", "Be", "Be", "Be", "Be", "Be", "Be", "Be", "Be", "Be", "Be", "Be", "Be", "Be", "Be", "Be", "Be", "Be", "Be", "Be"], "cartesian_positions_angstrom": [[-4.2, 3.91, -12.034], [-2.532, 5.328, -12.023], [-3.356, -0.473, -12.013], [-5.468, 0.275, -11.878], [-5.857, 2.434, -11.89], [-3.795, 1.685, -11.886], [-2.14, 3.177, -11.877], [-5.012, -1.895, -11.87], [-1.673, 0.955, -11.879], [-2.517, -1.471, -10.284], [-5.032, 1.456, -9.791], [-5.114, -2.973, -9.769], [-2.536, 1.54, -9.773], [-1.163, 3.596, -9.778], [-2.519, -1.461, -8.559], [-3.773, 0.76, -8.498], [-5.068, 2.888, -8.496], [-1.266, 0.736, -8.48], [-1.228, 5.068, -8.496], [-5.042, -1.473, -8.482], [-2.499, 2.901, -8.482], [-3.782, 3.625, -8.047], [-1.256, -0.739, -8.05], [-3.772, -0.723, -8.049], [-5.048, -2.912, -7.921], [-2.51, 1.458, -7.922], [-1.25, 3.621, -7.924], [-5.032, 1.45, -7.923], [-3.778, 3.636, -6.451], [-1.251, -0.727, -6.453], [-3.773, -0.723, -6.455], [-5.034, -2.904, -6.397], [-2.517, 1.456, -6.396], [-1.257, 3.638, -6.398], [-5.038, 1.455, -6.398], [-3.769, -2.174, -5.925], [-2.522, 4.366, -5.925], [-2.513, -0.007, -5.928], [-3.776, 2.187, -5.909], [-6.298, 2.183, -5.903], [-5.026, -0.002, -5.909], [-1.257, 2.183, -5.894], [-3.769, -2.173, -4.372], [-2.522, 4.364, -4.373], [-3.775, 2.184, -4.37], [-2.519, -0.005, -4.376], [0.001, 0.001, -4.364], [-5.03, -0.001, -4.37], [-1.257, 2.176, -4.36], [-5.033, -1.451, -3.854], [-1.257, 5.087, -3.857], [-3.775, 0.728, -3.859], [-5.03, 2.911, -3.857], [-1.26, 0.719, -3.853], [-2.518, 2.909, -3.855], [-2.514, -1.45, -3.852], [-5.036, -1.454, -2.313], [-1.259, 5.088, -2.313], [-3.777, 0.727, -2.313], [-5.036, 2.907, -2.313], [-1.259, 0.727, -2.313], [-2.518, 2.907, -2.313], [-2.518, -1.454, -2.313], [-3.777, -0.727, -1.799], [-5.036, 1.454, -1.799], [-2.518, 1.454, -1.799], [-3.777, 3.634, -1.799], [-5.036, -2.907, -1.799], [-1.259, 3.634, -1.799], [-1.259, -0.727, -1.799], [-3.777, -0.727, -0.257], [-5.036, 1.454, -0.257], [-2.518, 1.454, -0.257], [-3.777, 3.634, -0.257], [-5.036, -2.907, -0.257], [-1.259, 3.634, -0.257], [-1.259, -0.727, -0.257], [-2.518, 0.0, 0.257], [-3.777, 2.18, 0.257], [-1.259, 2.18, 0.257], [-2.518, 4.361, 0.257], [-3.777, -2.18, 0.257], [-5.036, 0.0, 0.257], [-1.259, 6.541, 0.257], [-2.518, 0.0, 1.799], [-3.777, 2.18, 1.799], [-1.259, 2.18, 1.799], [-2.518, 4.361, 1.799], [-3.777, -2.18, 1.799], [-5.036, 0.0, 1.799], [-1.259, 6.541, 1.799], [-1.259, 0.727, 2.313], [-2.518, 2.907, 2.313], [-5.036, -1.454, 2.313], [-1.259, 5.088, 2.313], [-2.518, -1.454, 2.313], [-3.777, 0.727, 2.313], [-5.036, 2.907, 2.313], [-1.26, 0.731, 3.854], [-2.52, 2.909, 3.854], [-5.036, -1.452, 3.854], [-1.258, 5.087, 3.854], [-2.522, -1.45, 3.853], [-3.778, 0.725, 3.852], [-5.042, 2.912, 3.854], [-5.038, -2.903, 4.372], [-5.035, 1.456, 4.367], [-3.779, 3.636, 4.367], [-2.521, 1.455, 4.364], [-1.26, 3.633, 4.365], [-3.779, -0.726, 4.368], [-1.259, -0.726, 4.361], [-5.049, -2.905, 5.912], [-5.041, 1.455, 5.91], [-1.266, 3.636, 5.908], [-3.784, 3.634, 5.909], [-2.524, 1.459, 5.905], [-3.786, -0.725, 5.912], [-1.261, -0.725, 5.903], [-2.524, 4.363, 6.418], [-3.787, -2.182, 6.421], [-0.004, 0.002, 6.42], [-1.267, 2.185, 6.422], [-3.782, 2.181, 6.42], [-5.044, 0.003, 6.429], [-2.521, 0.004, 6.418], [-2.526, 4.36, 7.961], [-3.785, -2.184, 7.965], [-2.525, 0.002, 7.963], [-1.265, 2.182, 7.962], [-6.297, 2.179, 7.961], [-3.781, 2.18, 7.959], [-5.044, -0.001, 7.98], [-1.261, 0.728, 8.466], [-2.525, 2.906, 8.467], [-2.526, -1.454, 8.468], [-5.037, 2.902, 8.465], [-3.78, 0.731, 8.486], [-5.043, -1.46, 8.486], [-1.271, 5.09, 8.482], [-5.036, 2.886, 10.008], [-2.534, -1.449, 10.009], [-2.501, 2.913, 10.013], [-1.26, 0.727, 10.006], [-3.778, 0.728, 10.054], [-1.266, 5.09, 10.045], [-5.039, -1.464, 10.051], [-3.776, 3.631, 10.528], [-5.023, -2.924, 10.55], [-2.515, 1.466, 10.551], [-1.277, -0.732, 10.543], [-5.044, 1.447, 10.543], [-3.779, -0.729, 10.536], [-1.255, 3.636, 10.543], [-1.258, 0.724, 11.847], [-2.952, 2.572, 12.035], [-2.052, -1.642, 12.008], [-3.836, -3.11, 12.023], [-4.816, 1.297, 12.316], [-4.052, -0.824, 12.306], [-1.232, 3.951, 12.31], [-2.045, 1.702, 13.962], [-5.052, -3.42, 13.957], [-1.696, -0.442, 13.967], [-4.227, 2.429, 13.93], [-2.508, 3.86, 13.943], [-3.355, -1.901, 13.945], [-5.405, -1.228, 14.083], [-3.774, 0.318, 14.067], [-5.925, 0.941, 14.077], [-0.84, 1.92, 15.81], [-2.517, 0.484, 15.819], [-0.434, -0.245, 15.817], [-4.184, -0.972, 15.824], [-2.096, -1.7, 15.793], [-1.276, 4.096, 15.827], [-3.78, -3.152, 15.79], [-2.954, 2.651, 15.788], [-4.633, 1.208, 15.828], [-5.037, -3.383, 17.602], [-1.678, -0.478, 17.605], [-5.876, 0.98, 17.627], [-3.356, -1.929, 17.6], [-2.516, 3.885, 17.603], [-5.452, -1.2, 17.622], [-4.195, 2.432, 17.6], [-2.095, 1.707, 17.606], [-3.775, 0.253, 17.619], [-0.844, 1.927, 19.419], [-2.521, 0.478, 19.41], [-0.425, -0.247, 19.42], [-4.2, -0.978, 19.403], [-2.102, -1.701, 19.393], [-1.264, 4.11, 19.415], [-3.784, -3.16, 19.405], [-2.943, 2.654, 19.404], [-4.62, 1.204, 19.414], [-5.032, -3.383, 21.21], [-1.675, -0.477, 21.199], [-5.874, 0.973, 21.226], [-3.352, -1.926, 21.196], [-2.515, 3.885, 21.209], [-5.453, -1.203, 21.215], [-4.196, 2.428, 21.213], [-2.096, 1.707, 21.212], [-3.779, 0.25, 21.208], [-0.847, 1.93, 23.038], [-2.523, 0.475, 22.983], [-0.419, -0.247, 23.031], [-4.21, -0.979, 22.978], [-2.09, -1.704, 22.972], [-1.262, 4.106, 23.03], [-3.78, -3.162, 23.025], [-2.938, 2.653, 23.029], [-4.621, 1.204, 23.024]]}}], "notes_on_the_results": {"notes": ["at hole barriers under 0.59 eV the Fermi level is inside r²SCAN's own valence band, whose holes may hold the barrier up"]}, "run_times": ["structure search with the learned potential PET-MAD, 6 runs (146 to 218 atoms): 898 to 1,530 s each on 16 vCPUs (AMD EPYC, Intel Xeon).", "r²SCAN relaxation in our DFT code, 4 runs (146 to 218 atoms): 145 to 663 s each on 16 vCPUs (AMD EPYC, Intel Xeon).", "r²SCAN single point in our DFT code (218 atoms): 517 s on 16 vCPUs (AMD EPYC).", "r²SCAN single point in our DFT code, 3 runs (146 to 215 atoms): 42 to 132 s each on 16 vCPUs (AMD EPYC)."]}